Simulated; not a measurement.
{"formula": "Ca4GdO(BO3)3", "space_group": "Cm", "property": "lattice thermal conductivity", "of": {"temperature_K": 300}, "method": {"name": "harmonic phonons by finite displacements in r²SCAN", "program": "Our DFT code for the forces and phonopy 4.13 for the interpolation, with our own scripts for the force constants and sums", "known_error": "In our tests of r²SCAN, 11 of 136 crystals with a measured structure had an imaginary mode, and in 7 crystals whose lowest mode was at 20i to 73i cm⁻¹, VASP's lay within 9 cm⁻¹ of it."}, "notes": ["Its magnetic state has less symmetry than its space group, as has any distortion that comes with it, which can split modes, and where it makes two kinds of one named point, the softer is listed.", "Wavevectors q are in the reciprocal axes of the conventional cell.", "The remaining notes are on the crystal's structure and ground state.", "The gap in r²SCAN is typically 20 to 30% too narrow, by our tests.", "r²SCAN can choose the wrong magnetic order, or give one to a crystal that really has none."], "structure": {"cell": {"a": 8.077, "b": 15.998, "c": 3.552, "beta": 101.28}, "sites": [["Ca", "4b", 0, 0.1127, 0], ["Ca", "4b", 0.1227, 0.3175, 0.3293], ["Gd", "2a", 0.3592, 0, 0.6728], ["B", "2a", 0.7341, 0, 0.3733], ["B", "4b", 0.3093, 0.1944, 0.7549], ["O", "2a", 0.1855, 0, 0.0924], ["O", "2a", 0.5599, 0, 0.2765], ["O", "4b", 0.1521, 0.1718, 0.5572], ["O", "4b", 0.3201, 0.4253, 0.4214], ["O", "4b", 0.3279, 0.269, 0.9502], ["O", "4b", 0.4472, 0.1429, 0.7527]], "relaxed_in": "r²SCAN", "starting_structure": "a measured one from the Crystallography Open Database"}, "values": {"conductivity_W_per_m_K": null}, "ground_state": {"method": "r²SCAN", "program": "our DFT code", "energy_above_hull_meV_per_atom": 0, "magnetic_order": "antiferromagnetic"}, "notes_on_the_results": {"notes": ["No conductivity was calculated, since the Boltzmann equation needs every phonon to be real.", "There are imaginary modes at 1 of the 9 wavevectors that were calculated. The lowest calculated mode is 21i cm⁻¹ at q = (1/3, 1, 0). It has 46% of its kinetic energy on O, 31% on Ca and 18% on Gd. O moves furthest. So the crystal would probably distort at 0 K, unless zero-point motion prevents it. Heat can make such a structure stable, which harmonic phonons can't show."]}, "run_times": {"this_property": ["Our DFT code, r²SCAN single point, 596 runs (spin-polarised): from 18 s (36 atoms, 48 k-points) to 91 s (108 atoms, 12 k-points) on 16 vCPUs (AMD EPYC), summing to 8.8 h.", "Our DFT code, PBEsol single point, 2 runs (36 atoms, spin-polarised): 24 s (36 k-points) and 67 s (96 k-points) on 16 vCPUs (AMD EPYC).", "Our DFT code, PBEsol relaxation (36 atoms, 36 k-points, spin-polarised, 5 steps): 38 s on 16 vCPUs (AMD EPYC).", "Our DFT code, PBEsol single point with band energies, 2 runs (36 atoms, 96 k-points, spin-polarised): 97 s (bands at 29 k-points) and 2.3 min (bands at 117 k-points) on 16 vCPUs (AMD EPYC).", "Our DFT code, PBEsol DFPT permittivity and Born charges with their ground state (36 atoms, 36 k-points, further k-points of its own for the field's response, spin-polarised): 2.3 min on 16 vCPUs (AMD EPYC).", "phonopy, phonon spectrum and thermal properties from given force constants (18 atoms): 10 s on 4 vCPUs (AMD EPYC).", "phonopy, phonon density of states from given force constants (18 atoms): 5 s on 4 vCPUs (AMD EPYC).", "Together these used 143 vCPU-hours."]}}